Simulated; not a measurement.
{"material": "amorphous Al₀.₅Ca₀.₅O₀.₉₁N₀.₂₃ on Si₃Ge", "family": "amorphous insulators on silicon, germanium and other cubic channels", "design": {"channel": "Si3Ge", "host": "Ca", "guest": "Al", "share": 0.5, "nitrogen": 0.2}, "what": "one periodic stack of amorphous Al₀.₅Ca₀.₅O₀.₉₁N₀.₂₃ and Si₃Ge(001), with two interfaces", "formula": "Al32Ca32Ge24N18O69Si64", "method": "A stack is periodic, with two abrupt interfaces on Si₃Ge(001), and has no native oxide, interlayer, hydrogen or fixed charge. The insulator has just enough extra anions to take the electrons of the faces' cut bonds. The channel is an unstrained, ordered cell of eight atoms, and not a random alloy. The insulator was melted and quenched between the faces by the learned potential PET-MAD, with every mass set to 25 u, under restraints that keep the channel whole, its back bonds free of anions, the anions apart and the film unpolarised. Then r²SCAN relaxed it for up to about eight steps at one k-point, with the channel's inner planes held, and lined up the two sides by the potentials at their atoms. The insulator's edges are medians over 6 cells of the glass alone, which PET-MAD quenched and r²SCAN relaxed. They are from PBE0 with 1/ε∞ of exact exchange, in one snapshot of PET-MAD's zero-point and 300 K vibrations. The channel's edges are HSE06's at r²SCAN's lattice, with the valence edge raised as spin–orbit coupling raises r²SCAN's. The code is our DFT code, but for the channel's lattice and spin–orbit shift and the glass's ε∞, which are VASP's.", "check_against_measurements": {"summary": "This method failed its check, against internal photoemission from one group on 12 channels and photoemission from seven groups on silicon. Between channels, a change in the insulator's conduction edge over the channel's valence edge was 0.68 eV off (root mean square), where 0.5 was allowed and predicting no change gives 0.70. A change of insulator was 0.69 eV off for electrons, against 0.64, and 0.87 for holes, against 0.92. Without silica, both were about twice as far off as predicting no change. Against internal photoemission, the conduction edges of insulators other than silica lay 0.5 eV too low on silicon, on average, and 0.5 eV too high on germanium. Barriers for holes were 0.7 eV too high on average, and Al₂O₃'s and HfO₂'s on silicon 0.9 to 2.3 eV too high. Nine of the alloy channels weren't compared, SiGe among them. The channel's gap, which the barrier for electrons subtracts, is unchecked, as are the density, the permittivity and the bonds.", "properties": {}}, "caveats": ["The potential feels no long-range field, and it sets where the ions near the interface end up, and so the interface's dipole. Melting eight pairs again in r²SCAN moved their mean barriers by up to 0.7 eV, and the standard errors leave that out.", "A stack has a gap if r²SCAN gives it over 0.3 eV at its one k-point. The others are averaged in, and the mean is unsound if they are the majority.", "By our own rule, a cell is partly crystallised if its cations' strongest Bragg peak is over half a perfect crystal's. Glassy ones have 0.15 to 0.4 of it, and some lie between.", "The hybrid's gaps of these glasses can miss those of real films by about 2 eV either way. Silica's is 9.9 eV against a measured 8.9 (Afanas'ev and Stesmans, 2000)."], "against_photoemission": "This very pair wasn't compared. In the check's Al₂O₃ on Si, the insulator's conduction edge over the channel's valence edge is 1.37 eV below the median of 4 series of measurements (whose values span 0.6 eV), and the barrier for holes is 1.87 eV above the median of 6 series of measurements (whose values span 1.0 eV). In the check's Al₂Hf₂O₇ on Si, the insulator's conduction edge over the channel's valence edge is 0.76 eV below one group's measured value, and the barrier for holes is 1.77 eV above one group's measured value. In the check's AlLaO₃ on Si, the insulator's conduction edge over the channel's valence edge is within 0.1 eV of one group's measured value, and the barrier for holes is 0.36 eV above what follows from that group's gap of the insulator. Nitrogen moves the valence edge, and this design may miss by another amount.", "this_stack": {"electron_barrier_ev": 0.921, "hole_barrier_ev": 2.478, "r2scan_gap_at_one_k_point_ev": 1.155}, "mean_of_all_stacks": {"electron_barrier_ev": 1.455, "hole_barrier_ev": 1.947, "percent_with_a_gap": 70.0}, "partly_crystallised": false, "strongest_bragg_peak_of_the_cations": 0.244, "mean_atom_of_the_channel_faces": {"bonds_to_insulator_anions": 2.0, "bonds_to_insulator_cations": 0.062, "bonds_along_the_face": 0.0, "share_with_under_four_bonds": 0.0}, "largest_force_left_ev_angstrom": 0.035, "quench_ps": 13.8, "structure_from_learned_potential": {"lattice_angstrom": [[10.99, 0.0, 0.0], [0.0, 10.99, 0.0], [0.0, 0.0, 33.651]], "sites_fractional": [["Si", 0.9825, 0.9789, 0.4072], ["Si", 0.2778, 0.263, 0.4116], ["Si", 0.0077, 0.4949, 0.4092], ["Si", 0.2694, 0.7867, 0.4058], ["Si", 0.4867, 0.9829, 0.4022], ["Si", 0.7949, 0.2915, 0.4141], ["Si", 0.4804, 0.4815, 0.4225], ["Si", 0.7847, 0.7671, 0.4027], ["Ge", 0.1341, 0.3685, 0.3696], ["Si", 0.3835, 0.1338, 0.3668], ["Ge", 0.1233, 0.8784, 0.3645], ["Si", 0.3816, 0.6254, 0.3753], ["Ge", 0.6283, 0.383, 0.3761], ["Si", 0.8823, 0.1366, 0.3706], ["Ge", 0.6294, 0.8677, 0.3655], ["Si", 0.8952, 0.6272, 0.3654], ["Si", 0.0047, 0.251, 0.3271], ["Ge", 0.2549, 0.0088, 0.3257], ["Si", 0.0043, 0.7521, 0.3238], ["Ge", 0.2552, 0.5048, 0.3293], ["Si", 0.5094, 0.2588, 0.3284], ["Ge", 0.7543, 0.0087, 0.3274], ["Si", 0.4976, 0.7431, 0.3277], ["Ge", 0.7517, 0.5037, 0.3287], ["Si", 0.1236, 0.1264, 0.2858], ["Si", 0.3764, 0.3736, 0.2858], ["Si", 0.1236, 0.6264, 0.2858], ["Si", 0.3764, 0.8736, 0.2858], ["Si", 0.6236, 0.1264, 0.2858], ["Si", 0.8764, 0.3736, 0.2858], ["Si", 0.6236, 0.6264, 0.2858], ["Si", 0.8764, 0.8736, 0.2858], ["Si", 0.9986, 0.0014, 0.2458], ["Si", 0.2514, 0.2486, 0.2458], ["Si", 0.9986, 0.5014, 0.2458], ["Si", 0.2514, 0.7486, 0.2458], ["Si", 0.4986, 0.0014, 0.2458], ["Si", 0.7514, 0.2486, 0.2458], ["Si", 0.4986, 0.5014, 0.2458], ["Si", 0.7514, 0.7486, 0.2458], ["Ge", 0.1236, 0.3736, 0.205], ["Si", 0.3764, 0.1264, 0.205], ["Ge", 0.1236, 0.8736, 0.205], ["Si", 0.3764, 0.6264, 0.205], ["Ge", 0.6236, 0.3736, 0.205], ["Si", 0.8764, 0.1264, 0.205], ["Ge", 0.6236, 0.8736, 0.205], ["Si", 0.8764, 0.6264, 0.205], ["Si", 0.9986, 0.2486, 0.1633], ["Ge", 0.2514, 0.0014, 0.1633], ["Si", 0.9986, 0.7486, 0.1633], ["Ge", 0.2514, 0.5014, 0.1633], ["Si", 0.4986, 0.2486, 0.1633], ["Ge", 0.7514, 0.0014, 0.1633], ["Si", 0.4986, 0.7486, 0.1633], ["Ge", 0.7514, 0.5014, 0.1633], ["Si", 0.1236, 0.1264, 0.1225], ["Si", 0.3764, 0.3736, 0.1225], ["Si", 0.1236, 0.6264, 0.1225], ["Si", 0.3764, 0.8736, 0.1225], ["Si", 0.6236, 0.1264, 0.1225], ["Si", 0.8764, 0.3736, 0.1225], ["Si", 0.6236, 0.6264, 0.1225], ["Si", 0.8764, 0.8736, 0.1225], ["Si", 0.0031, 0.9964, 0.0811], ["Si", 0.2486, 0.2524, 0.0821], ["Si", 0.9977, 0.4995, 0.0836], ["Si", 0.2512, 0.7518, 0.0794], ["Si", 0.5005, 0.9981, 0.0822], ["Si", 0.7526, 0.2517, 0.082], ["Si", 0.4938, 0.5046, 0.0807], ["Si", 0.746, 0.7563, 0.0831], ["Ge", 0.115, 0.3736, 0.0407], ["Si", 0.3793, 0.1283, 0.0437], ["Ge", 0.1227, 0.8712, 0.0352], ["Si", 0.3752, 0.6313, 0.0361], ["Ge", 0.6245, 0.3793, 0.0414], ["Si", 0.8834, 0.1284, 0.0424], ["Ge", 0.62, 0.8714, 0.0384], ["Si", 0.8763, 0.633, 0.0467], ["Si", 0.0163, 0.2251, 0.9979], ["Ge", 0.2483, 0.0238, 0.9961], ["Si", 0.9967, 0.7273, 0.9989], ["Ge", 0.2188, 0.5202, 0.9976], ["Si", 0.5184, 0.235, 0.0035], ["Ge", 0.7447, 0.0238, 0.9999], ["Si", 0.5106, 0.7378, 0.9917], ["Ge", 0.7401, 0.5293, 0.0031], ["O", 0.3583, 0.1394, 0.6328], ["O", 0.1039, 0.6075, 0.8509], ["O", 0.0704, 0.4024, 0.8046], ["N", 0.2776, 0.6105, 0.5104], ["Al", 0.1559, 0.6639, 0.4771], ["Al", 0.0086, 0.3023, 0.8459], ["Al", 0.5939, 0.5858, 0.6654], ["O", 0.0979, 0.8987, 0.8702], ["O", 0.6656, 0.44, 0.6561], ["O", 0.1363, 0.145, 0.9855], ["Ca", 0.4738, 0.0783, 0.5849], ["Al", 0.4717, 0.419, 0.7967], ["O", 0.8047, 0.4984, 0.5311], ["Al", 0.1912, 0.5125, 0.8141], ["O", 0.2927, 0.9049, 0.7781], ["O", 0.3659, 0.8997, 0.4153], ["Ca", 0.9302, 0.1891, 0.6026], ["Ca", 0.7301, 0.5122, 0.9014], ["Ca", 0.1788, 0.3858, 0.4912], ["Ca", 0.7683, 0.3596, 0.8111], ["O", 0.2347, 0.6465, 0.7834], ["O", 0.1593, 0.4722, 0.7225], ["Al", 0.0031, 0.9093, 0.6349], ["Ca", 0.2622, 0.842, 0.6429], ["Ca", 0.7884, 0.9651, 0.5617], ["O", 0.8621, 0.1445, 0.5428], ["O", 0.9569, 0.2677, 0.9567], ["Ca", 0.9609, 0.481, 0.7473], ["N", 0.742, 0.3491, 0.7413], ["O", 0.5632, 0.2968, 0.5884], ["Ca", 0.2684, 0.2577, 0.9339], ["O", 0.7373, 0.6995, 0.4422], ["O", 0.5231, 0.723, 0.5235], ["O", 0.7855, 0.0029, 0.949], ["O", 0.7754, 0.236, 0.4577], ["Al", 0.3595, 0.5665, 0.6091], ["O", 0.2178, 0.2041, 0.4516], ["O", 0.0354, 0.0156, 0.4504], ["N", 0.2336, 0.1477, 0.8058], ["O", 0.0904, 0.6223, 0.9815], ["O", 0.8877, 0.5715, 0.8013], ["Ca", 0.7275, 0.0192, 0.83], ["Al", 0.9459, 0.5562, 0.8493], ["Ca", 0.361, 0.8163, 0.5469], ["Al", 0.2036, 0.1502, 0.6432], ["N", 0.3244, 0.4165, 0.8218], ["O", 0.0587, 0.7063, 0.5212], ["Al", 0.3539, 0.055, 0.7852], ["O", 0.5087, 0.0621, 0.8089], ["Ca", 0.4515, 0.8942, 0.7246], ["Al", 0.3392, 0.765, 0.798], ["O", 0.4552, 0.2715, 0.9626], ["N", 0.4803, 0.8046, 0.9485], ["Al", 0.9467, 0.7539, 0.5579], ["O", 0.1221, 0.2379, 0.6081], ["O", 0.4365, 0.559, 0.6548], ["O", 0.8627, 0.9524, 0.6556], ["Al", 0.1572, 0.3874, 0.5974], ["Al", 0.8916, 0.7247, 0.7833], ["Al", 0.576, 0.859, 0.6323], ["O", 0.8269, 0.3637, 0.5938], ["Al", 0.622, 0.6792, 0.7714], ["Ca", 0.2519, 0.2913, 0.7534], ["O", 0.7536, 0.8862, 0.8769], ["N", 0.3793, 0.3621, 0.4324], ["O", 0.6445, 0.1446, 0.8784], ["N", 0.9347, 0.6309, 0.5946], ["Al", 0.1038, 0.3875, 0.6824], ["N", 0.2265, 0.6643, 0.5975], ["Ca", 0.2811, 0.985, 0.882], ["Ca", 0.8294, 0.1892, 0.9052], ["Al", 0.723, 0.0335, 0.6551], ["O", 0.0564, 0.7697, 0.6568], ["O", 0.9804, 0.8918, 0.5832], ["O", 0.6405, 0.7098, 0.6329], ["O", 0.228, 0.4551, 0.9501], ["N", 0.3824, 0.1782, 0.8783], ["Ca", 0.857, 0.0704, 0.4813], ["Ca", 0.5146, 0.0877, 0.9303], ["O", 0.2995, 0.7763, 0.8492], ["O", 0.5498, 0.2246, 0.4975], ["O", 0.307, 0.7746, 0.701], ["N", 0.082, 0.4492, 0.5539], ["Ca", 0.6417, 0.8217, 0.4833], ["O", 0.1413, 0.2851, 0.8763], ["Ca", 0.7361, 0.2991, 0.5229], ["Ca", 0.2371, 0.0093, 0.4661], ["Ca", 0.0117, 0.4546, 0.9347], ["O", 0.6208, 0.9245, 0.6802], ["Ca", 0.1278, 0.7757, 0.7348], ["O", 0.6278, 0.6382, 0.9817], ["O", 0.887, 0.4092, 0.4227], ["Al", 0.4562, 0.3413, 0.4817], ["O", 0.6519, 0.9858, 0.609], ["Ca", 0.6814, 0.6371, 0.5653], ["O", 0.9321, 0.6997, 0.7332], ["O", 0.4014, 0.0064, 0.5181], ["Ca", 0.057, 0.0331, 0.8146], ["N", 0.7403, 0.1996, 0.6555], ["O", 0.6172, 0.669, 0.8785], ["O", 0.2072, 0.7893, 0.4504], ["N", 0.0669, 0.5493, 0.4516], ["N", 0.8985, 0.4123, 0.8722], ["Al", 0.6203, 0.4634, 0.7383], ["O", 0.4763, 0.7422, 0.7748], ["O", 0.9498, 0.3541, 0.6892], ["Ca", 0.6949, 0.8035, 0.9373], ["N", 0.737, 0.7762, 0.7972], ["O", 0.5436, 0.012, 0.4453], ["Al", 0.4426, 0.5878, 0.5115], ["Ca", 0.9346, 0.8787, 0.9081], ["Al", 0.5174, 0.1782, 0.8481], ["O", 0.2054, 0.2613, 0.683], ["O", 0.3622, 0.3449, 0.5247], ["O", 0.8667, 0.8861, 0.4193], ["O", 0.4031, 0.0976, 0.7367], ["Al", 0.1289, 0.7675, 0.8412], ["O", 0.6226, 0.1345, 0.9887], ["Ca", 0.3479, 0.5827, 0.7216], ["O", 0.1238, 0.0108, 0.6452], ["O", 0.8079, 0.7749, 0.5313], ["O", 0.1103, 0.4808, 0.6397], ["Al", 0.1606, 0.6015, 0.55], ["O", 0.3201, 0.4032, 0.6049], ["O", 0.6678, 0.0023, 0.5115], ["Al", 0.4373, 0.3767, 0.5687], ["O", 0.3058, 0.0318, 0.9469], ["O", 0.4712, 0.5369, 0.5673], ["Al", 0.7959, 0.3157, 0.6922], ["Al", 0.6927, 0.3246, 0.6203], ["O", 0.8136, 0.4903, 0.9588], ["O", 0.4364, 0.8699, 0.6081], ["O", 0.8646, 0.6724, 0.8755], ["Al", 0.2733, 0.2606, 0.845], ["N", 0.6355, 0.6222, 0.7171], ["N", 0.9059, 0.1663, 0.8359], ["Ca", 0.8021, 0.7586, 0.6866], ["Ca", 0.4252, 0.6798, 0.8966], ["Al", 0.534, 0.068, 0.4939], ["O", 0.9112, 0.7787, 0.9645], ["Ca", 0.5695, 0.1996, 0.7535], ["Al", 0.0728, 0.6373, 0.6258], ["N", 0.4627, 0.39, 0.7397], ["O", 0.0269, 0.8068, 0.8003], ["Ca", 0.8714, 0.6016, 0.4804], ["N", 0.521, 0.4985, 0.4725], ["Ca", 0.4144, 0.3103, 0.6675], ["Al", 0.7346, 0.7465, 0.8519], ["O", 0.6019, 0.5249, 0.7912], ["O", 0.5665, 0.2998, 0.8165], ["Al", 0.9169, 0.4817, 0.5693]]}, "structure_after_r2scan": {"lattice_angstrom": [[10.99, 0.0, 0.0], [0.0, 10.99, 0.0], [0.0, 0.0, 33.651]], "sites_fractional": [["Si", 0.9794, 0.9753, 0.4068], ["Si", 0.2745, 0.2531, 0.4106], ["Si", 0.0008, 0.4873, 0.4088], ["Si", 0.2629, 0.7783, 0.4065], ["Si", 0.4811, 0.9728, 0.4023], ["Si", 0.7906, 0.282, 0.4135], ["Si", 0.4751, 0.4725, 0.4227], ["Si", 0.7813, 0.7626, 0.403], ["Ge", 0.1306, 0.3629, 0.3698], ["Si", 0.383, 0.1268, 0.3667], ["Ge", 0.1206, 0.8732, 0.3648], ["Si", 0.3786, 0.6202, 0.3761], ["Ge", 0.6246, 0.3782, 0.3766], ["Si", 0.8814, 0.1328, 0.3701], ["Ge", 0.6258, 0.8622, 0.3656], ["Si", 0.8928, 0.6238, 0.3657], ["Si", 0.0022, 0.2485, 0.3264], ["Ge", 0.2525, 0.0048, 0.3257], ["Si", 0.001, 0.7488, 0.3237], ["Ge", 0.2525, 0.5016, 0.3292], ["Si", 0.5068, 0.2555, 0.3281], ["Ge", 0.7518, 0.0054, 0.3276], ["Si", 0.4942, 0.7398, 0.3273], ["Ge", 0.7495, 0.5009, 0.3287], ["Si", 0.1236, 0.1264, 0.2858], ["Si", 0.3764, 0.3736, 0.2858], ["Si", 0.1236, 0.6264, 0.2858], ["Si", 0.3764, 0.8736, 0.2858], ["Si", 0.6236, 0.1264, 0.2858], ["Si", 0.8764, 0.3736, 0.2858], ["Si", 0.6236, 0.6264, 0.2858], ["Si", 0.8764, 0.8736, 0.2858], ["Si", 0.9986, 0.0014, 0.2458], ["Si", 0.2514, 0.2486, 0.2458], ["Si", 0.9986, 0.5014, 0.2458], ["Si", 0.2514, 0.7486, 0.2458], ["Si", 0.4986, 0.0014, 0.2458], ["Si", 0.7514, 0.2486, 0.2458], ["Si", 0.4986, 0.5014, 0.2458], ["Si", 0.7514, 0.7486, 0.2458], ["Ge", 0.1236, 0.3736, 0.205], ["Si", 0.3764, 0.1264, 0.205], ["Ge", 0.1236, 0.8736, 0.205], ["Si", 0.3764, 0.6264, 0.205], ["Ge", 0.6236, 0.3736, 0.205], ["Si", 0.8764, 0.1264, 0.205], ["Ge", 0.6236, 0.8736, 0.205], ["Si", 0.8764, 0.6264, 0.205], ["Si", 0.9986, 0.2486, 0.1633], ["Ge", 0.2514, 0.0014, 0.1633], ["Si", 0.9986, 0.7486, 0.1633], ["Ge", 0.2514, 0.5014, 0.1633], ["Si", 0.4986, 0.2486, 0.1633], ["Ge", 0.7514, 0.0014, 0.1633], ["Si", 0.4986, 0.7486, 0.1633], ["Ge", 0.7514, 0.5014, 0.1633], ["Si", 0.1236, 0.1264, 0.1225], ["Si", 0.3764, 0.3736, 0.1225], ["Si", 0.1236, 0.6264, 0.1225], ["Si", 0.3764, 0.8736, 0.1225], ["Si", 0.6236, 0.1264, 0.1225], ["Si", 0.8764, 0.3736, 0.1225], ["Si", 0.6236, 0.6264, 0.1225], ["Si", 0.8764, 0.8736, 0.1225], ["Si", 0.0011, 0.9966, 0.0815], ["Si", 0.2475, 0.2527, 0.0822], ["Si", 0.9966, 0.5007, 0.0835], ["Si", 0.2493, 0.7516, 0.0796], ["Si", 0.4997, 0.9986, 0.0824], ["Si", 0.7498, 0.2534, 0.0823], ["Si", 0.4929, 0.5046, 0.0807], ["Si", 0.7464, 0.7559, 0.0835], ["Ge", 0.1129, 0.3731, 0.0406], ["Si", 0.3769, 0.1272, 0.0441], ["Ge", 0.1176, 0.8692, 0.0357], ["Si", 0.3725, 0.6308, 0.0361], ["Ge", 0.6212, 0.3782, 0.0409], ["Si", 0.8791, 0.1284, 0.0436], ["Ge", 0.6187, 0.8699, 0.0389], ["Si", 0.8741, 0.6329, 0.0463], ["Si", 0.011, 0.2247, 0.9994], ["Ge", 0.2406, 0.0222, 0.9987], ["Si", 0.9947, 0.7246, 0.9981], ["Ge", 0.2166, 0.5174, 0.9972], ["Si", 0.5137, 0.2327, 0.0034], ["Ge", 0.74, 0.0239, 0.0014], ["Si", 0.5093, 0.7389, 0.9929], ["Ge", 0.7373, 0.5288, 0.0037], ["O", 0.3509, 0.1128, 0.6335], ["O", 0.0868, 0.5764, 0.8527], ["O", 0.0502, 0.3751, 0.8072], ["N", 0.2656, 0.5906, 0.511], ["Al", 0.1452, 0.6507, 0.4782], ["Al", 0.9936, 0.274, 0.849], ["Al", 0.5728, 0.5582, 0.6656], ["O", 0.0883, 0.8746, 0.8717], ["O", 0.6264, 0.4113, 0.6524], ["O", 0.1302, 0.1432, 0.9867], ["Ca", 0.4667, 0.0498, 0.586], ["Al", 0.4579, 0.3862, 0.7966], ["O", 0.7942, 0.4699, 0.5319], ["Al", 0.1751, 0.4816, 0.8158], ["O", 0.2801, 0.8721, 0.7816], ["O", 0.358, 0.8928, 0.4159], ["Ca", 0.9223, 0.1582, 0.6009], ["Ca", 0.7174, 0.5006, 0.9031], ["Ca", 0.1714, 0.3716, 0.4894], ["Ca", 0.7508, 0.3399, 0.8122], ["O", 0.2176, 0.6145, 0.785], ["O", 0.1479, 0.4405, 0.7234], ["Al", 0.9898, 0.8784, 0.6379], ["Ca", 0.2493, 0.8078, 0.6449], ["Ca", 0.7754, 0.9388, 0.5612], ["O", 0.8529, 0.1172, 0.5416], ["O", 0.95, 0.2647, 0.958], ["Ca", 0.9507, 0.4507, 0.7479], ["N", 0.7292, 0.3132, 0.7418], ["O", 0.5548, 0.2639, 0.5867], ["Ca", 0.2603, 0.2497, 0.9347], ["O", 0.7372, 0.6949, 0.443], ["O", 0.5095, 0.701, 0.526], ["O", 0.7816, 0.0003, 0.9508], ["O", 0.7734, 0.225, 0.4574], ["Al", 0.3461, 0.5382, 0.6095], ["O", 0.215, 0.1926, 0.4505], ["O", 0.0274, 0.0093, 0.4511], ["N", 0.2178, 0.1166, 0.8085], ["O", 0.0877, 0.6183, 0.9813], ["O", 0.8695, 0.5381, 0.8007], ["Ca", 0.7209, 0.0023, 0.8349], ["Al", 0.9297, 0.5231, 0.8487], ["Ca", 0.3478, 0.7957, 0.5475], ["Al", 0.1958, 0.1195, 0.6437], ["N", 0.3083, 0.3832, 0.8197], ["O", 0.0481, 0.686, 0.5231], ["Al", 0.3387, 0.0227, 0.7886], ["O", 0.4914, 0.0316, 0.8124], ["Ca", 0.4348, 0.8629, 0.7279], ["Al", 0.3234, 0.7301, 0.8009], ["O", 0.4483, 0.265, 0.9623], ["N", 0.4811, 0.8086, 0.9496], ["Al", 0.9326, 0.7274, 0.5594], ["O", 0.1144, 0.2061, 0.6079], ["O", 0.4137, 0.539, 0.6565], ["O", 0.8517, 0.9207, 0.661], ["Al", 0.1471, 0.3567, 0.5972], ["Al", 0.8751, 0.6938, 0.7848], ["Al", 0.5618, 0.831, 0.6338], ["O", 0.8168, 0.3342, 0.5955], ["Al", 0.6068, 0.6456, 0.7728], ["Ca", 0.2432, 0.2569, 0.7539], ["O", 0.7591, 0.8632, 0.878], ["N", 0.3739, 0.3536, 0.4314], ["O", 0.6293, 0.1208, 0.8812], ["N", 0.9236, 0.6014, 0.5949], ["Al", 0.0954, 0.3547, 0.6833], ["N", 0.2126, 0.634, 0.5984], ["Ca", 0.2695, 0.9651, 0.8842], ["Ca", 0.8094, 0.1888, 0.9091], ["Al", 0.7121, 0.0014, 0.6569], ["O", 0.0455, 0.7376, 0.6578], ["O", 0.9597, 0.865, 0.5863], ["O", 0.6251, 0.682, 0.6342], ["O", 0.2268, 0.4538, 0.9492], ["N", 0.3682, 0.1583, 0.8803], ["Ca", 0.8403, 0.0488, 0.4787], ["Ca", 0.4983, 0.0669, 0.9342], ["O", 0.2831, 0.7414, 0.852], ["O", 0.5411, 0.2067, 0.496], ["O", 0.2901, 0.7466, 0.704], ["N", 0.0719, 0.4214, 0.5539], ["Ca", 0.6256, 0.7987, 0.4847], ["O", 0.1299, 0.2671, 0.8777], ["Ca", 0.7256, 0.2734, 0.5232], ["Ca", 0.2271, 0.9986, 0.4666], ["Ca", 0.0057, 0.4503, 0.9348], ["O", 0.6059, 0.8955, 0.6819], ["Ca", 0.1129, 0.7439, 0.7378], ["O", 0.6226, 0.6354, 0.9819], ["O", 0.8785, 0.4033, 0.4221], ["Al", 0.4498, 0.3259, 0.4805], ["O", 0.6437, 0.9539, 0.6105], ["Ca", 0.6701, 0.6095, 0.5667], ["O", 0.9172, 0.6709, 0.7346], ["O", 0.3902, 0.9881, 0.5189], ["Ca", 0.0441, 0.0002, 0.8163], ["N", 0.7287, 0.1685, 0.6565], ["O", 0.6032, 0.6574, 0.8807], ["O", 0.2012, 0.7758, 0.4515], ["N", 0.0569, 0.5373, 0.4523], ["N", 0.8799, 0.383, 0.8736], ["Al", 0.6072, 0.4289, 0.7377], ["O", 0.4579, 0.7026, 0.7758], ["O", 0.9446, 0.3114, 0.6924], ["Ca", 0.6977, 0.796, 0.9386], ["N", 0.7204, 0.7463, 0.7978], ["O", 0.5383, 0.9969, 0.4458], ["Al", 0.4307, 0.5654, 0.5132], ["Ca", 0.9324, 0.9037, 0.912], ["Al", 0.503, 0.151, 0.8503], ["O", 0.1977, 0.2305, 0.6833], ["O", 0.3551, 0.3292, 0.5234], ["O", 0.8621, 0.8833, 0.4185], ["O", 0.3861, 0.0655, 0.74], ["Al", 0.1119, 0.7379, 0.8449], ["O", 0.6186, 0.1328, 0.9884], ["Ca", 0.3342, 0.5538, 0.7242], ["O", 0.114, 0.9798, 0.646], ["O", 0.7935, 0.7475, 0.5329], ["O", 0.0955, 0.4469, 0.6402], ["Al", 0.1482, 0.5763, 0.5504], ["O", 0.3103, 0.3742, 0.6048], ["O", 0.6523, 0.9807, 0.513], ["Al", 0.4289, 0.3493, 0.5685], ["O", 0.2899, 0.0193, 0.9486], ["O", 0.4604, 0.5103, 0.5684], ["Al", 0.795, 0.2647, 0.696], ["Al", 0.6801, 0.2959, 0.6213], ["O", 0.8103, 0.4891, 0.9593], ["O", 0.4226, 0.8444, 0.6095], ["O", 0.8465, 0.6377, 0.8735], ["Al", 0.2586, 0.2341, 0.846], ["N", 0.6198, 0.5891, 0.7176], ["N", 0.8976, 0.1334, 0.8415], ["Ca", 0.7815, 0.7292, 0.6898], ["Ca", 0.4161, 0.6695, 0.9026], ["Al", 0.5218, 0.0502, 0.4944], ["O", 0.9135, 0.7761, 0.9622], ["Ca", 0.5533, 0.1655, 0.7551], ["Al", 0.0602, 0.6055, 0.6266], ["N", 0.4504, 0.356, 0.7397], ["O", 0.0109, 0.774, 0.8029], ["Ca", 0.8555, 0.5736, 0.4797], ["N", 0.5152, 0.4849, 0.4733], ["Ca", 0.4062, 0.2867, 0.6674], ["Al", 0.7242, 0.7259, 0.8532], ["O", 0.5896, 0.4898, 0.7912], ["O", 0.5524, 0.2677, 0.8168], ["Al", 0.9062, 0.4525, 0.5699]]}, "definitions": "The barrier for holes is the channel's valence edge less the insulator's, and that for electrons is the insulator's conduction edge less the channel's. By our own rule, the glass's valence edge passes over one filled level for every 20 anions, which in oxides usually puts it 0.2 to 0.7 eV under the highest, and with nitrogen can put it further. Its conduction edge passes over up to as many empty levels that are spread over fewer than ten atoms.", "run_times": ["r²SCAN and HSE06 on the channel's crystal in our DFT code (8 atoms): 120 s on 16 vCPUs (Intel Xeon).", "melt, quench and vibrations of the glass with PET-MAD, 6 runs (124 atoms): 1,852 to 2,808 s each on 4 vCPUs (AMD EPYC).", "r²SCAN relaxation of the glass in our DFT code, 6 runs (124 atoms): 106 to 461 s each on 16 vCPUs (AMD EPYC, Intel Xeon).", "levels of the glass in our DFT code, once with HSE06 and twice with dielectric-dependent PBE0, 6 runs (124 atoms): 264 to 520 s each on 16 vCPUs (AMD EPYC).", "melt and quench of the insulator on the channel with PET-MAD, 10 runs (239 atoms): 692 to 1,251 s each on 16 vCPUs (AMD EPYC, Intel Xeon).", "r²SCAN relaxation of the stack in our DFT code, 10 runs (239 atoms): 143 to 732 s each on 16 vCPUs (AMD EPYC, Intel Xeon)."]}